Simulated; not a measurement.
{"formula": "KCoScBr6", "space_group": "C2", "property": "magnetic ground state among collinear orders", "method": {"name": "r²SCAN+U+rVV10 (U = 2.3 eV on Co)", "program": "dft", "known_error": "On oxides and halides with a U in our tests, it told rightly whether a magnet has a net moment or is an antiferromagnet in 158 of 184, missed measured ordered moments by 0.3 μB on average, and gave an order to 10 of 11 that really have none. Its competing phases and elements may have used any of our builds. Put on one zero, their energies agreed within 0.13 meV per atom in nine of ten, but about one magnetic run in fifty ended in another state."}, "notes": ["The moments are spins alone, and a site's is that within a sphere whose radius is about 0.4 of its atom's shortest bond.", "A label such as Br3 counts that element's sites, in the structure's order.", "The crystal's structure is within 0.1 Å of space group P312.", "In our tests on five chlorides and bromides, the gap in r²SCAN with a U was up to 1.5 eV too narrow.", "With a U, an order of the d orbitals can distort a crystal far more than it really does."], "caution": "Some of these results are doubtful; see the notes after them.", "structure": {"cell": {"a": 6.771, "b": 11.768, "c": 7.027, "beta": 90.19}, "sites": [["K", "2a", 0, 0, 0], ["Co", "2b", 0, 0.6665, 0.5], ["Sc", "2b", 0, 0.3336, 0.5], ["Br", "4c", 0.1259, 0.5023, 0.7177], ["Br", "4c", 0.1805, 0.8145, 0.714], ["Br", "4c", 0.1884, 0.1838, 0.7156]], "relaxed_in": "r²SCAN+U+rVV10 (U = 2.3 eV on Co)", "starting_structure": "a calculated one from the Alexandria database"}, "values": {"magnetic_order": "antiferromagnetic", "kind_of_order_is_decided_in_this_method": false, "net_moment_μB_per_formula_unit": 0.0, "site_moments_μB": {"Co": [2.68, -2.68], "Br3": [0.03, -0.03], "Br1": [0.03, -0.03], "Br2": [0.03, -0.03]}, "list_of_orders": [{"order": "the ground state's order (spins opposed in all of the Co–Co pairs at 6.77 Å, half at 6.79 Å and none at 7.03 Å)", "energy_meV_per_magnetic_atom": -0.5}, {"order": "spins opposed in all of the Co–Co pairs at 6.77 Å, half at 6.79 Å and all at 7.03 Å", "energy_meV_per_magnetic_atom": -0.5}, {"order": "spins opposed in none of the Co–Co pairs at 6.77 Å, all at 6.79 Å and none at 7.03 Å", "energy_meV_per_magnetic_atom": -0.3}, {"order": "spins opposed in none of the Co–Co pairs at 6.77 Å, all at 6.79 Å and all at 7.03 Å", "energy_meV_per_magnetic_atom": -0.3}, {"order": "parallel spins", "energy_meV_per_magnetic_atom": 0}]}, "ground_state": {"method": "r²SCAN+U+rVV10", "program": "dft", "energy_above_hull_meV_per_atom": 27}, "notes_on_the_results": {"notes": ["By their coarse meshes of k-points, the list's energies can be several meV off.", "The lowest orders that were compared lie within 1 meV per magnetic atom of each other, so in this method the crystal would order only below about 10 K, if at all, unless other pairs of spins couple more strongly.", "The crystal's relaxation began in space group P312 with 9 atoms in the primitive cell, and didn't keep that symmetry.", "The magnetic order is undecided, since the lowest states are too close to rank with confidence. One of them has a net moment of 3.0 μB per formula unit, and the values are for another. Spins are opposed in all of the Co–Co pairs at 6.77 Å and in half at 6.79 Å. The spins form alternating (110) layers, 5.9 Å apart. With its spins parallel, the net moment is 3.00 μB per formula unit, which counts the spin outside the spheres too.", "This is the lowest state found from seven collinear starts. The list's distances and energies, per Co, are from rougher runs with fewer k-points, on the structure relaxed from parallel spins. With the full k-points, and relaxed only where that promised a gain, this state lies 0.5 meV per Co below parallel spins. Relaxing this order promised next to no gain, so its structure is the one to which the parallel start relaxed. The gap depends on the order: in r²SCAN+U+rVV10 and on the same k-points, another state, with a net moment of 3.0 μB per formula unit, has a gap that is 0.07 eV narrower. The list leaves out further states, from −0.2 up.", "The electrons with a U may settle in several states, and this is the lowest that a search found in this cell. The orbitals with a U have less symmetry than the starting structure, and the atoms were free to follow. A run that starts from free atoms' orbitals, with high parallel spins, ends instead in a metal. That lies 103 meV per atom above the lowest state that a search of the orbitals finds, with both on a starting guess that a learned potential had relaxed and DFT hadn't."]}}